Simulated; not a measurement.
{"series": "Ions by the loss of X from CFX2, in the gas", "what_changes": "the ligand X", "about": "These values are gathered from the members' own records, and the series may have further members that aren't given here. A pair of members is compared in the methods that have both. The methods disagree on it if two put it in opposite orders, each by more than any stated margin, and it's otherwise too close to tell if one is within that margin. Signs are counted likewise. A percentage is null where the mean size is within the margin. Agreement between methods doesn't show that they're right.", "quantities": [{"quantity": "the threshold at 0 K of dissociative attachment, with the electron on what is lost, in eV", "methods_and_checks": ["A threshold is the least energy that an electron has to bring for the parts at rest, with no barrier or resonance calculated, and a negative one means that the step gives out energy. Single points in PySCF, in a triple-zeta basis with diffuse functions (quadruple zeta for CCSD(T)), on ωB97X-D3(BJ) structures, with a shared spin–orbit shift and, unless the value is vertical, zero-point energy. A member may never have been made. Each ion has the lowest form that any start reached. Other isomers weren't searched for, and may lie lower. Thresholds of attachment aren't checked against measurements."], "members": [{"member": "e⁻ + CH2F → CHF + H⁻ (X = H)", "ωB97M-V": 3.22, "PBE0-D3(BJ)": 3.66, "r²SCAN-D4": 3.57, "B2GP-PLYP-D3(BJ)": 3.6, "CCSD(T)": 3.27}, {"member": "e⁻ + CFCl2 → CFCl + Cl⁻ (X = Cl)", "ωB97M-V": -1.1, "PBE0-D3(BJ)": -0.71, "r²SCAN-D4": -0.75, "B2GP-PLYP-D3(BJ)": -0.95, "CCSD(T)": -1.1}, {"member": "e⁻ + CFBr2 → CFBr + Br⁻ (X = Br)", "ωB97M-V": -1.43, "PBE0-D3(BJ)": -1.08, "r²SCAN-D4": -1.13, "B2GP-PLYP-D3(BJ)": -1.27, "CCSD(T)": -1.43}, {"member": "e⁻ + CFI2 → CFI + I⁻ (X = I)", "ωB97M-V": -1.59, "PBE0-D3(BJ)": -1.29, "r²SCAN-D4": -1.37, "B2GP-PLYP-D3(BJ)": -1.39, "CCSD(T)": -1.59}], "agreement": {"margin": 0.05, "all methods": {"on_each_member's_sign": {"agree": 4, "disagree": 0}, "on_each_pair's_order": {"agree": 6, "disagree": 0}}, "PBE0-D3(BJ) against ωB97M-V": {"on_each_member's_sign": {"agree": 4, "disagree": 0}, "on_each_pair's_order": {"agree": 6, "disagree": 0}, "mean_difference": 0.37, "mean_absolute_difference_as_percent_of_the_mean_size": 20.2, "mean_absolute_difference_in_changes_between_members_as_percent_of_their_mean_size": 3.1}, "r²SCAN-D4 against ωB97M-V": {"on_each_member's_sign": {"agree": 4, "disagree": 0}, "on_each_pair's_order": {"agree": 6, "disagree": 0}, "mean_difference": 0.305, "mean_absolute_difference_as_percent_of_the_mean_size": 16.6, "mean_absolute_difference_in_changes_between_members_as_percent_of_their_mean_size": 3.0}, "B2GP-PLYP-D3(BJ) against ωB97M-V": {"on_each_member's_sign": {"agree": 4, "disagree": 0}, "on_each_pair's_order": {"agree": 6, "disagree": 0}, "mean_difference": 0.223, "mean_absolute_difference_as_percent_of_the_mean_size": 12.1, "mean_absolute_difference_in_changes_between_members_as_percent_of_their_mean_size": 4.9}, "CCSD(T) against ωB97M-V": {"on_each_member's_sign": {"agree": 4, "disagree": 0}, "on_each_pair's_order": {"agree": 6, "disagree": 0}, "mean_difference": 0.0125, "mean_absolute_difference_as_percent_of_the_mean_size": 0.7, "mean_absolute_difference_in_changes_between_members_as_percent_of_their_mean_size": 1.0}}}, {"quantity": "the threshold at 0 K of dissociative ionisation, in eV", "methods_and_checks": ["A threshold is the least energy that an electron has to bring for the parts at rest, with no barrier or resonance calculated, and a negative one means that the step gives out energy. Single points in PySCF, in a triple-zeta basis with diffuse functions (quadruple zeta for CCSD(T)), on ωB97X-D3(BJ) structures, with a shared spin–orbit shift and, unless the value is vertical, zero-point energy. A member may never have been made. Each ion has the lowest form that any start reached. Other isomers weren't searched for, and may lie lower. The check that follows covers only the members that are marked as within it. On 16 measured thresholds of dissociative ionisation (of halomethanes, three hydrides and three carbonyls), ωB97M-V is off by a mean of 0.25 eV (2.1%), which passes the limit of 3% that was set beforehand, as do its trends."], "members": [{"member": "e⁻ + CFCl2 → CFCl⁺ + Cl + 2 e⁻ (X = Cl)", "ωB97M-V": 12.6, "PBE0-D3(BJ)": 12.71, "r²SCAN-D4": 12.65, "B2GP-PLYP-D3(BJ)": 12.53, "CCSD(T)": 12.59}, {"member": "e⁻ + CFBr2 → CFBr⁺ + Br + 2 e⁻ (X = Br)", "ωB97M-V": 11.64, "PBE0-D3(BJ)": 11.82, "r²SCAN-D4": 11.78, "B2GP-PLYP-D3(BJ)": 11.67, "CCSD(T)": 11.7}, {"member": "e⁻ + CFI2 → CFI⁺ + I + 2 e⁻ (X = I)", "ωB97M-V": 10.66, "PBE0-D3(BJ)": 10.83, "r²SCAN-D4": 10.75, "B2GP-PLYP-D3(BJ)": 10.7, "CCSD(T)": 10.66}], "agreement": {"margin": 0.05, "all methods": {"on_each_member's_sign": {"agree": 3, "disagree": 0}, "on_each_pair's_order": {"agree": 3, "disagree": 0}}, "PBE0-D3(BJ) against ωB97M-V": {"on_each_member's_sign": {"agree": 3, "disagree": 0}, "on_each_pair's_order": {"agree": 3, "disagree": 0}, "mean_difference": 0.153, "mean_absolute_difference_as_percent_of_the_mean_size": 1.3, "mean_absolute_difference_in_changes_between_members_as_percent_of_their_mean_size": 3.6}, "r²SCAN-D4 against ωB97M-V": {"on_each_member's_sign": {"agree": 3, "disagree": 0}, "on_each_pair's_order": {"agree": 3, "disagree": 0}, "mean_difference": 0.0933, "mean_absolute_difference_as_percent_of_the_mean_size": 0.8, "mean_absolute_difference_in_changes_between_members_as_percent_of_their_mean_size": 4.6}, "B2GP-PLYP-D3(BJ) against ωB97M-V": {"on_each_member's_sign": {"agree": 3, "disagree": 0}, "on_each_pair's_order": {"agree": 3, "disagree": 0}, "mean_difference": 0.0, "mean_absolute_difference_as_percent_of_the_mean_size": 0.4, "mean_absolute_difference_in_changes_between_members_as_percent_of_their_mean_size": 5.7}, "CCSD(T) against ωB97M-V": {"on_each_member's_sign": {"agree": 3, "disagree": 0}, "on_each_pair's_order": {"agree": 3, "disagree": 0}, "mean_difference": 0.0167, "mean_absolute_difference_as_percent_of_the_mean_size": 0.2, "mean_absolute_difference_in_changes_between_members_as_percent_of_their_mean_size": 3.6}}}, {"quantity": "the threshold at 0 K of dissociative attachment, with the electron on what remains, in eV", "methods_and_checks": ["A threshold is the least energy that an electron has to bring for the parts at rest, with no barrier or resonance calculated, and a negative one means that the step gives out energy. Single points in PySCF, in a triple-zeta basis with diffuse functions (quadruple zeta for CCSD(T)), on ωB97X-D3(BJ) structures, with a shared spin–orbit shift and, unless the value is vertical, zero-point energy. A member may never have been made. Each ion has the lowest form that any start reached. Other isomers weren't searched for, and may lie lower. Thresholds of attachment aren't checked against measurements."], "members": [{"member": "e⁻ + CFCl2 → CFCl⁻ + Cl (X = Cl)", "ωB97M-V": 1.49, "PBE0-D3(BJ)": 1.66, "r²SCAN-D4": 1.57, "B2GP-PLYP-D3(BJ)": 1.46, "CCSD(T)": 1.43}, {"member": "e⁻ + CFBr2 → CFBr⁻ + Br (X = Br)", "ωB97M-V": 0.54, "PBE0-D3(BJ)": 0.77, "r²SCAN-D4": 0.7, "B2GP-PLYP-D3(BJ)": 0.61, "CCSD(T)": 0.56}, {"member": "e⁻ + CFI2 → CFI⁻ + I (X = I)", "ωB97M-V": -0.25, "PBE0-D3(BJ)": -0.01, "r²SCAN-D4": -0.12, "B2GP-PLYP-D3(BJ)": -0.11, "CCSD(T)": -0.19}], "agreement": {"margin": 0.05, "all methods": {"on_each_member's_sign": {"agree": 2, "disagree": 0, "too_close_to_tell": 1}, "on_each_pair's_order": {"agree": 3, "disagree": 0}}, "PBE0-D3(BJ) against ωB97M-V": {"on_each_member's_sign": {"agree": 2, "disagree": 0, "too_close_to_tell": 1}, "on_each_pair's_order": {"agree": 3, "disagree": 0}, "mean_difference": 0.213, "mean_absolute_difference_as_percent_of_the_mean_size": 28.1, "mean_absolute_difference_in_changes_between_members_as_percent_of_their_mean_size": 4.0}, "r²SCAN-D4 against ωB97M-V": {"on_each_member's_sign": {"agree": 3, "disagree": 0}, "on_each_pair's_order": {"agree": 3, "disagree": 0}, "mean_difference": 0.123, "mean_absolute_difference_as_percent_of_the_mean_size": 16.2, "mean_absolute_difference_in_changes_between_members_as_percent_of_their_mean_size": 4.6}, "B2GP-PLYP-D3(BJ) against ωB97M-V": {"on_each_member's_sign": {"agree": 3, "disagree": 0}, "on_each_pair's_order": {"agree": 3, "disagree": 0}, "mean_difference": 0.06, "mean_absolute_difference_as_percent_of_the_mean_size": 10.5, "mean_absolute_difference_in_changes_between_members_as_percent_of_their_mean_size": 9.8}, "CCSD(T) against ωB97M-V": {"on_each_member's_sign": {"agree": 3, "disagree": 0}, "on_each_pair's_order": {"agree": 3, "disagree": 0}, "mean_difference": 0.00667, "mean_absolute_difference_as_percent_of_the_mean_size": 6.1, "mean_absolute_difference_in_changes_between_members_as_percent_of_their_mean_size": 6.9}}}]}